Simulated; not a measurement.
{"formula": "La3Co", "space_group": "Pnma", "property": "vacancy", "of": {"defect": "La vacancy", "site": ["La", "8d", 0.1451, 0.0681, 0.672], "charge": 0}, "method": {"name": "r²SCAN supercell, relaxed in a fixed cell", "program": "dft", "known_error": "In 25 pure metals the vacancy's energy was 0.3 eV from the measured one on average and up to 1.1 eV off; no alloy or metallic compound was checked, and of magnetic compounds only two oxides, whose O vacancies were 0.3 and 0.9 eV too high."}, "notes": ["It is in a ferromagnetic supercell of 48 atoms that repeats every 9.8 Å.", "In the compound the chemical potential of La is at most its element's, and wherever it is lower, the vacancy costs less by as much.", "An element's sites are numbered in the order in which the structure lists them.", "The remaining notes are on the crystal's structure and ground state.", "r²SCAN puts the magnetic metals Cr, Fe and Co too low in energy beside many of their compounds, so one that has been made can seem unstable, most of all where that element is among its competing phases."], "caution": "The crystal's structure or ground state is in some doubt; see the notes after the results.", "structure": {"cell": {"a": 7.027, "b": 10.043, "c": 6.788}, "sites": [["La", "4c", 0.0777, 0.25, 0.1294], ["La", "8d", 0.1451, 0.0681, 0.672], ["Co", "4c", 0.3658, 0.25, 0.9526]], "relaxed_in": "r²SCAN", "starting_structure": "a calculated one from the Materials Project"}, "values": {"formation_energy_with_its_atom_put_in_its_element_eV": 1.66, "the_same_with_no_atom_moved_eV": 2.23, "element_as": "double hcp La (space group P6_3/mmc)", "change_of_net_moment_muB": -1.3}, "ground_state": {"method": "r²SCAN", "program": "dft", "energy_above_hull_meV_per_atom": 29, "magnetic_order": "ferromagnetic"}, "notes_on_the_results": {"notes": ["Of the sites that DFT relaxed, the cheapest is La2.", "Relaxing moves the nearest atoms: 2 Co by 0.27 to 0.53 Å outwards. The only distance that shortens by 0.4 Å or more, to under 3.6 Å, is Co–La, from 3.53 to 3.05 Å.", "A learned potential (PET-OMat) gave DFT its first guesses, and found no other low minimum by pushing the atoms around this vacancy. From the undistorted crystal, DFT reached the same energy. Also relaxed: La1, 0.30 eV higher (its largest move is Co's 0.76 Å and its shortest new contact is Co–La at 3.36 Å). That comparison is only on the relaxation's coarser k-points.", "The remaining notes are on the crystal's structure and ground state.", "DFT often gives a metal weak moments that the real one lacks, so this one's may not be real."]}, "run_times": {"this_property": ["The learned potential PET-OMat, relaxations of a supercell with a vacancy (47 atoms, 2 defect positions): 46 s on 16 vCPUs (AMD EPYC).", "r²SCAN relaxation in a fixed cell, 5 runs (12 k-points, spin-polarised): from 5.9 min (48 atoms, 6 steps) to 15 min (47 atoms, 11 steps) on 16 vCPUs (AMD EPYC), summing to 54 min.", "r²SCAN single point, 4 runs (spin-polarised): from 2.4 min (16 atoms, 288 k-points) to 7.5 min (47 atoms, 12 k-points) on 16 vCPUs (AMD EPYC), summing to 18 min.", "r²SCAN single point (16 atoms, 36 k-points, spin-polarised): 71 s on 4 vCPUs (AMD EPYC).", "r²SCAN single point (47 atoms, 96 k-points, spin-polarised): 21 min on 32 vCPUs (AMD EPYC).", "Together these used 31 vCPU-hours.", "Its runs, timed or not, include those on the perfect crystal, but not any shared ones behind its element's energy."]}}